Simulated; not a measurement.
{"step": "Ni(acac)* → Ni(CH3C(O)CHC(CH2)O)* + H*", "abbreviations": {"acac": "acetylacetonate, C5H7O2"}, "face": "NiAl(100)", "about": "Part of a network of reactions for the thermal atomic layer deposition of NiAl on itself. The slab was cut from the crystal at rev-vdW-DF2's lattice (a = 2.881 Å), and is 8.6 Å thick, with its lowest 57% of atoms held and Al outermost. In rev-vdW-DF2 its surface energy is 26% above that of the lowest face that was tried, (110), at chemical potentials midway between those of the film's equilibria with its two neighbouring solids. In rev-vdW-DF2's tests of this slab with Cl, CO and an adatom, a finer k-mesh than the energies' moved an energy of adsorption by up to 0.02 eV (1.4%), a wider cell (where the site was the same) by 0.007 eV (0.4%), and more held layers by 0.03 eV (1.9%), where the percentages are of those energies' mean size.", "method": "Plane-wave PAW DFT in our DFT code. rev-vdW-DF2 made the structures and vibrations, from starts that learned potentials proposed, and r²SCAN+rVV10, optB88-vdW and RPBE are single points on those structures. optB88-vdW is close kin to rev-vdW-DF2, so their agreement shows little, and RPBE has no dispersion, so it binds large fragments too weakly. A star marks what is adsorbed. Each fragment is alone in its cell on a clean face, where a film that grows is crowded and rough. Energies are electronic, with no zero-point energy unless they say so. The slab is Al48Ni36, with its lowest 48 atoms held, in a cell of 1.00 nm² by 27.5 Å, with a dipole correction. Its k-mesh is 2×2 shifted for structures and 3×3 shifted for energies, which are extrapolated from a Gaussian smearing of 0.2 eV. Each energy had a search for lower electronic states. rev-vdW-DF2's also tested for a magnet, and the other methods have spin only where it found one. Wavenumbers are with the slab held still, so by the reduced mass the stretch of a bond to one of its atoms is too low, by up to about half where that atom is much the lighter. Reactants and products are each at their lowest found, and apart, from runs that aren't among those timed here. Atoms count as bonded within 1.22 times the sum of their covalent radii plus 0.1 Å, and hollows of different stacking aren't told apart.", "search": "The learned potential PET-MAD began 18 scans and 40 guesses with the bonds half made, and refined the lowest, which it also tried at 24 other places. Another learned potential climbed from 32 copies of the lowest tops. DFT tried 3 of the lowest paths, and a lower one may exist. Moves between sites and conformers are taken to be faster than the step. One calculator jumped between all these structures, which is the likely cause of any warning on its trajectory's energy.", "known_errors": ["Against 15 barriers of small molecules on Ru, Rh, Ir and NiAl, derived from measurements (three are those of functionals that match molecular beams, one of them RPBE), the mean absolute error was 0.41 eV (46% of the mean size) in rev-vdW-DF2, 0.50 (55%) in r²SCAN+rVV10, 0.35 (39%) in optB88-vdW and 0.16 (18%) in RPBE. On average rev-vdW-DF2 put the 7 from the gas 0.56 eV (77%) too low, the 5 splittings on the surface 0.29 eV (31%) too low and the 3 recombinations 0.28 eV (22%) too high. In rev-vdW-DF2, 29 differences between them of over 0.2 eV (0.87 on average) were 58% off, and 86% had the right sign. So rev-vdW-DF2 missed our pass mark (0.2 eV and 25%, with differences under 50% off and 85% right in sign). RPBE met it. Trends between faces are barely tested. No measured case had a halogen, a precursor or a large ligand, or was on Mo or a silicide.", "In all 26 whole reactions that were checked against tabulated enthalpies (of metal halides, carbonyls and RuO₄), all four methods put the way from the gaseous precursor to the film too far uphill, by a mean 1.6 to 1.9 eV a molecule (47% to 57% of the mean size). Their spread doesn't show this error, and how it's shared among the steps is unknown.", "A random 162 steps were searched again on PET-MAD alone, about three times as hard and from another seed. In rev-vdW-DF2 its top was over 0.1 eV lower (about 14% of a typical barrier) in 24, and that much higher in 11. Only 10 of the lower ones were converged saddles that lead to the products, and those were at most 0.5 eV lower.", "As a test of the program alone, VASP made r²SCAN+rVV10 single points on the same structures for 1099 steps of smaller fragments without spin. Its barriers differed from our DFT code's by a mean 0.004 eV (0.6% of their mean size), and by at most 0.03."], "outcome": "The top is a saddle that was converged on DFT's forces, with a negative curvature along its mode. DFT relaxations from its two sides gave the structures before and after it. Those could stop at 0.05 eV/Å, so either may be a shelf and no true minimum.", "top_above_the_reactants_eV": {"rev-vdW-DF2": 0.78, "r²SCAN+rVV10": 0.89, "optB88-vdW": 0.76, "RPBE": 0.97, "range": "0.21 eV, 25% of their mean size (0.13 eV without RPBE)"}, "reaction_energy_eV": {"rev-vdW-DF2": -0.88, "r²SCAN+rVV10": -0.94, "optB88-vdW": -0.88, "RPBE": -0.59, "range": "0.35 eV, 43% of their mean size (0.06 eV without RPBE)", "signs": "agree"}, "rates": {"about": "By transition-state theory, at kT/h over the highest in free energy of the top and the two sides, with no tunnelling, diffusion or count of equivalent paths. Where two fragments meet, a constant is per site, and is to be multiplied by both coverages. The adsorbate's atoms vibrate harmonically on a rigid slab, with imaginary modes and those under 50 cm⁻¹ raised to that, which understates the entropy of what is loosely bound.", "°C": [200, 300, 400], "forward": {"rev-vdW-DF2_zero_point_change_to_the_top_eV": -0.18, "rev-vdW-DF2_prefactor_over_the_top_at_300_°C_per_s": "1.1e+12", "log10_rate_constant_per_s": {"rev-vdW-DF2": [5.7, 6.8, 7.6], "r²SCAN+rVV10": [4.5, 5.9, 6.8], "optB88-vdW": [5.9, 7.0, 7.8], "RPBE": [3.7, 5.2, 6.2], "range": [2.2, 1.8, 1.6], "range_without_RPBE": [1.4, 1.1, 1.0]}}, "backward": {"rev-vdW-DF2_zero_point_change_to_the_top_eV": -0.03, "rev-vdW-DF2_prefactor_over_the_top_at_300_°C_per_s": "1.2e+13", "log10_rate_constant_per_s": {"rev-vdW-DF2": [-4.4, -1.3, 0.9], "r²SCAN+rVV10": [-6.2, -2.8, -0.4], "optB88-vdW": [-4.1, -1.1, 1.0], "RPBE": [-3.3, -0.4, 1.7], "range": [2.9, 2.4, 2.1], "range_without_RPBE": [2.1, 1.7, 1.4]}}}, "in_rev-vdW-DF2": {"apart": {"Ni(acac)*": "Ni to 4 Al and 1 Ni; O to 1 Al (×2); C to 1 Al (×2)", "Ni(CH3C(O)CHC(CH2)O)*": "Ni to 4 Al and 1 Ni; C to 1 Al (×3); O to 2 Al (×2)", "H*": "H to 1 Al"}, "along_the_path": {"before": {"eV_against_the_top_on_the_structures_mesh": -0.74, "parting_C2–H3_Å": 1.1, "bonded": "Ni to 4 Al and 1 Ni; O to 1 Al; C to 1 Al (×2); O to 2 Al"}, "top": {"eV_against_the_top_on_the_structures_mesh": 0.0, "parting_C2–H3_Å": 1.65, "bonded": "Ni to 4 Al and 1 Ni; H to 1 Al; O to 1 Al; C to 1 Al (×2); O to 2 Al"}, "after": {"eV_against_the_top_on_the_structures_mesh": -0.45, "parting_C2–H3_Å": 3.21, "bonded": "Ni to 4 Al and 1 Ni; H to 1 Al; O to 1 Al; C to 1 Al (×2); O to 2 Al"}}, "at_the_top": {"bonds_to_the_slab_Å": {"Ni1–Al(s)": [2.33, 2.36, 2.44, 2.52], "Ni1–Ni(s)": [2.69], "H3–Al(s)": [1.78], "O7–Al(s)": [1.88], "C8–Al(s)": [2.11], "C10–Al(s)": [2.12], "O15–Al(s)": [1.81, 2.0]}, "own_bonds_Å": {"C2–C6": 1.39, "Ni1–O7": 1.99, "C6–O7": 1.35, "C6–C8": 1.47, "C8–C10": 1.54, "C10–C11": 1.52, "C10–O15": 1.5}, "bader_charge_e": -4.43, "bader_charges_e": {"Ni1": -1.22, "C2": -0.06, "C6": 0.55, "O7": -1.3, "C8": -0.52, "C10": -0.15, "C11": 0.03, "O15": -1.39}, "work_function_eV": {"clean": 4.22, "with_it": 4.1}, "d_band_centre_of_the_bonded_atoms_when_clean_eV": -1.98, "largest_move_of_a_slab_atom_Å": 0.38, "wavenumbers_cm-1": "900i 131 140 145 154 155 186 213 256 262 269 282 313 385 456 492 515 524 562 622 704 731 772 815 875 918 942 971 1000 1042 1064 1100 1231 1251 1346 1365 1420 1431 1483 2902 2969 2981 2995 3051 3146", "structure_Å": "Ni1 0.00 0.00 1.27; C2 -1.95 -2.70 3.12; H3 -2.95 -2.68 1.80; H4 -2.42 -3.51 3.67; H5 -2.18 -1.68 3.42; C6 -0.75 -2.94 2.45; O7 -0.11 -1.89 1.90; C8 -0.37 -4.27 1.95; H9 -0.90 -5.06 2.50; C10 1.11 -4.66 1.76; C11 1.77 -5.11 3.05; H12 2.83 -5.36 2.88; H13 1.71 -4.32 3.82; H14 1.27 -6.02 3.44; O15 1.84 -3.44 1.30; Ni(s) 0.11 -0.10 -1.42; Al(s) -0.26 1.97 0.07; Al(s) 2.07 0.40 0.05; Al(s) -1.94 -0.32 -0.04; Al(s) 0.72 -2.18 0.24; Al(s) -3.48 -2.74 0.10; Al(s) -1.12 -4.38 -0.01; Al(s) 1.26 -5.94 0.08; Al(s) 3.01 -3.64 -0.08"}}, "run_times": ["a search for a fragment's poses with the learned potential PET-MAD (99 atoms): 815 s on 16 vCPUs (AMD EPYC).", "a search for a step's saddles with the learned potential PET-MAD (99 atoms): 926 s on 16 vCPUs (Intel Xeon).", "rev-vdW-DF2 search for a saddle and its ends in our DFT code, with the learned potential PET-MAD choosing the steps, 2 runs (99 atoms): 567 to 827 s each on 16 vCPUs (AMD EPYC, Intel Xeon).", "rev-vdW-DF2 relaxation of a slab in our DFT code (84 atoms): 53 s on 16 vCPUs (Intel Xeon).", "rev-vdW-DF2 single point on a slab in our DFT code, with a search for lower electronic states, 3 runs (84 to 99 atoms): 37 to 296 s each on 16 vCPUs (AMD EPYC, Intel Xeon).", "r²SCAN+rVV10 single point on a slab in our DFT code, with a search for lower electronic states, 2 runs (84 to 99 atoms): 130 to 365 s each on 16 vCPUs (AMD EPYC, Intel Xeon).", "optB88-vdW single point on a slab in our DFT code, with a search for lower electronic states, 2 runs (84 to 99 atoms): 44 to 73 s each on 16 vCPUs (AMD EPYC, Intel Xeon).", "RPBE single point on a slab in our DFT code, with a search for lower electronic states, 2 runs (84 to 99 atoms): 32 to 44 s each on 16 vCPUs (AMD EPYC, Intel Xeon).", "searches for saddles and their ends with a learned potential, and not DFT (99 atoms): 11 s on one shared H100.", "rev-vdW-DF2 force constants of an adsorbate by finite differences in our DFT code, 3 runs (99 atoms): 438 to 1,212 s each on 16 vCPUs (AMD EPYC, Intel Xeon)."]}